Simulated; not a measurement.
{"formula": "SmPdTl", "space_group": "P-62m", "property": "Bader charges", "method": {"name": "r²SCAN, with Bader's analysis of the density", "program": "our DFT code", "known_error": "In our tests on ten compounds of lanthanides with 4f in the core, our DFT code's charge on the lanthanide was 0.03 to 0.08 e higher than VASP's, and no other element's differed by more."}, "notes": ["Sites are numbered by element in the order of the structure's list, and are given only where an element's atoms differ by 0.05 e or more.", "A Bader charge is not an oxidation state: in a salt it's usually smaller, and in an alloy it also counts how the atoms share the space.", "Our own script averages the atoms' charges, and gives any maximum of the density on a bond between two like atoms of a non-metal or metalloid to those atoms.", "Electrons between the atoms, as in an electride, count as an atom's unless the density has a maximum there.", "The values leave out spin–orbit coupling.", "The remaining notes are on the crystal's structure and ground state.", "Sm is calculated as trivalent, with its 4f electrons held in the core, so their moment and levels are left out. Its PAW file is pslibrary's, regenerated with an added f projector that was set by agreement with VASP.", "The ground state's values with spin–orbit coupling are our DFT code's without it, plus the changes that VASP finds in r²SCAN, since our DFT code can't add it with our PAW files that hold 4f electrons in the core."], "caution": "The crystal's structure or ground state is in some doubt; see the notes after the results.", "values": {"mean_charges_e": {"Sm": 1.53, "Pd": -1.05, "Tl": -0.48}, "charges_of_unlike_sites_e": {"Pd1": -0.72, "Pd2": -1.21}, "mean_basin_volumes_Å3": {"Sm": 19.2, "Pd": 23.4, "Tl": 26.0}}, "structure": {"cell": {"a": 7.872, "c": 3.838}, "sites": [["Sm", "3f", 0.4032, 0, 0], ["Pd", "1a", 0, 0, 0], ["Pd", "2d", "1/3", "2/3", 0.5], ["Tl", "3g", 0.7338, 0, 0.5]], "relaxed_in": "r²SCAN", "starting_structure": "a measured one from the Crystallography Open Database"}, "ground_state": {"method": "r²SCAN", "program": "our DFT code", "energy_above_hull_meV_per_atom": 0, "magnetic_order_without_4f_moments": "none"}, "notes_on_the_results": {"notes": ["The remaining notes are on the crystal's structure and ground state.", "Learned potentials relaxed some other structures of this formula and put them higher, and DFT didn't calculate them, so one may still be lower."]}, "run_times": {"this_property": ["Our DFT code, r²SCAN single point with Bader charges (9 atoms, 637 k-points): 50 s on 4 vCPUs (AMD EPYC)."]}}